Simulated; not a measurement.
{"formula": "LiLuSe2", "space_group": "R-3m", "property": "Bader charges", "method": {"name": "r²SCAN, with Bader's analysis of the density", "program": "our DFT code", "known_error": "In our tests on over 100 crystals, our DFT code's and VASP's mean charges of an element differed by 0.01 e in the median, and by about 0.3 e at most, in perchlorates, where our DFT code's match a calculation with all the electrons."}, "notes": ["A Bader charge is not an oxidation state: in a salt it's usually smaller, and in an alloy it also counts how the atoms share the space.", "Our own script averages the atoms' charges, and gives any maximum of the density on a bond between two like atoms of a non-metal or metalloid to those atoms.", "The remaining notes are on the crystal's structure and ground state.", "The gap in r²SCAN is typically 20 to 30% too narrow, by our tests."], "caution": "The crystal's structure or ground state is in some doubt; see the notes after the results.", "structure": {"cell": {"a": 3.98, "c": 19.406}, "sites": [["Li", "3a", 0, 0, 0], ["Lu", "3b", 0, 0, 0.5], ["Se", "6c", 0, 0, 0.2492]], "relaxed_in": "r²SCAN", "starting_structure": "a calculated one, made by putting other elements into a structure from the Materials Project or the Crystallography Open Database and relaxing it with the learned potential PET-OMat"}, "values": {"mean_charges_e": {"Li": 0.91, "Lu": 1.92, "Se": -1.41}, "mean_basin_volumes_Å3": {"Li": 4.0, "Lu": 14.3, "Se": 35.2}}, "ground_state": {"method": "r²SCAN", "program": "our DFT code", "energy_above_hull_meV_per_atom": 0, "magnetic_order": "none"}, "notes_on_the_results": {"notes": ["The remaining notes are on the crystal's structure and ground state.", "Learned potentials relaxed some other structures of this formula and put them higher, and DFT didn't calculate them, so one may still be lower."]}, "run_times": {"this_property": ["Our DFT code, r²SCAN single point with Bader charges (4 atoms, 500 k-points): 8 s on 4 vCPUs (Intel Xeon)."]}}